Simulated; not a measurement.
{"formula": "Cu3Cr4(PO4)6", "space_group": "P-1", "property": "magnetic ground state among collinear orders", "method": {"name": "r²SCAN+U (U = 1 eV on Cr)", "program": "dft", "known_error": "On oxides and halides with a U in our tests, it told rightly whether a magnet has a net moment or is an antiferromagnet in 158 of 184, missed measured ordered moments by 0.3 μB on average, and gave an order to 10 of 11 that really have none. Its competing phases and elements may have used any of our builds. Put on one zero, their energies agreed within 0.13 meV per atom in nine of ten, but about one magnetic run in fifty ended in another state."}, "notes": ["The moments are spins alone, and a site's is that within a sphere whose radius is about 0.4 of its atom's shortest bond.", "A label such as Cu1 counts that element's sites, in the structure's order.", "r²SCAN binds monovalent Cu in oxides too weakly against divalent Cu and the metal, by about 0.1 eV for each Cu atom in our test against measurement. So it makes Cu₂O unstable against CuO and Cu, though the real one is stable."], "caution": "Some of these results are doubtful; see the notes after them.", "values": {"magnetic_order": "antiferromagnetic", "kind_of_order_is_decided_in_this_method": true, "net_moment_μB_per_formula_unit": 0.0, "site_moments_μB": {"Cu1": [0.75, -0.75], "Cu2": [0.7, -0.7], "Cr1": [2.35, -2.35], "Cr2": [2.34, -2.34], "O1": [0.06, -0.06], "O4": [0.04, -0.04], "O8": [0.08, -0.08, 0.05, -0.05], "O12": [0.04, -0.04]}, "list_of_orders": [{"order": "the ground state's order (spins opposed in all of the Cr2–Cr2 pairs at 3.00 Å, none of the Cr1–Cu2 pairs at 3.08 Å, all of the Cr1–Cr1 pairs at 3.13 Å and half of the Cr2–Cu1 pairs at 3.59 Å)", "energy_meV_per_magnetic_atom": -10.0}, {"order": "spins opposed in all of the Cr2–Cr2 pairs at 3.00 Å, all of the Cr1–Cu2 pairs at 3.08 Å, all of the Cr1–Cr1 pairs at 3.13 Å and all of the Cr2–Cu1 pairs at 3.59 Å", "energy_meV_per_magnetic_atom": -9.5}, {"order": "spins opposed in all of the Cr2–Cr2 pairs at 3.00 Å, none of the Cr1–Cu2 pairs at 3.08 Å, none of the Cr1–Cr1 pairs at 3.13 Å and half of the Cr2–Cu1 pairs at 3.59 Å", "energy_meV_per_magnetic_atom": -9.1}, {"order": "Cr opposed to Cu (spins opposed in none of the Cr2–Cr2 pairs at 3.00 Å, all of the Cr1–Cu2 pairs at 3.08 Å, none of the Cr1–Cr1 pairs at 3.13 Å and all of the Cr2–Cu1 pairs at 3.59 Å)", "energy_meV_per_magnetic_atom": -8.0}, {"order": "parallel spins", "energy_meV_per_magnetic_atom": 0}]}, "structure": {"cell": {"a": 6.23, "b": 7.824, "c": 9.296, "alpha": 106.66, "beta": 107.17, "gamma": 100.71}, "sites": [["Cu", "1a", 0, 0, 0], ["Cu", "2i", 0.288, 0.8182, 0.3008], ["Cr", "2i", 0.0476, 0.7098, 0.5205], ["Cr", "2i", 0.3811, 0.4582, 0.1087], ["P", "2i", 0.097, 0.6047, 0.8371], ["P", "2i", 0.2234, 0.145, 0.7636], ["P", "2i", 0.3994, 0.2377, 0.3694], ["O", "2i", 0.0086, 0.1872, 0.6563], ["O", "2i", 0.078, 0.5537, 0.6582], ["O", "2i", 0.1167, 0.5246, 0.1566], ["O", "2i", 0.1249, 0.8061, 0.9195], ["O", "2i", 0.2042, 0.9424, 0.6981], ["O", "2i", 0.2227, 0.202, 0.9378], ["O", "2i", 0.2497, 0.292, 0.4662], ["O", "2i", 0.287, 0.0347, 0.245], ["O", "2i", 0.3165, 0.5492, 0.922], ["O", "2i", 0.36, 0.739, 0.5014], ["O", "2i", 0.442, 0.3626, 0.2763], ["O", "2i", 0.4545, 0.262, 0.7622]], "relaxed_in": "r²SCAN+U (U = 1 eV on Cr)", "starting_structure": "a calculated one from the Open Quantum Materials Database"}, "ground_state": {"method": "r²SCAN+U", "program": "dft", "energy_above_hull_meV_per_atom": 4}, "notes_on_the_results": {"notes": ["By their coarse meshes of k-points, the list's energies can be several meV off.", "Spins are opposed in all of the Cr2–Cr2 pairs at 2.98 Å and in none of the Cr1–Cu2 pairs at 3.08 Å.", "This is the lowest state found from 61 collinear starts. The list's distances and energies, per Cu or Cr atom, are from rougher runs with fewer k-points, on the structure relaxed from parallel spins. With the two compared states relaxed and with the full k-points, this state lies 10.8 meV per Cu or Cr atom below parallel spins. The list leaves out further states, from −8.4 up.", "The crystal has moments on Cu, which has no U, and in our tests on such compounds the gap in r²SCAN+U was typically a third of HSE06's."]}}